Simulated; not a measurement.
{"formula": "SnI2", "space_group": "C2/m", "property": "electric field gradients and quadrupole couplings", "method": {"name": "r²SCAN+rVV10", "program": "dft", "known_error": "In our tests on 74 crystals, 83 quadrupole couplings of various elements lay typically 10% from the measured ones, and within 25% four times in five, though small ones can be far off."}, "notes": ["The gradients are for atoms at rest. Vzz is the tensor's principal value of largest size. A coupling is the size of eQVzz/h, for the isotope's tabulated quadrupole moment Q (Stone, IAEA, INDC(NDS)-0833, 2021). A site's number counts its element's sites in the structure's order.", "Spin–orbit coupling is left out, which can move the gradients at and beside Sn and I. In our tests it moved some heavy elements' by next to nothing, and Bi's in Bi₂Se₃ by over half.", "The remaining notes are on the crystal's structure and ground state.", "The gap of a halide in r²SCAN+rVV10 is typically 25 to 35% too narrow, by our tests.", "With spin–orbit coupling a gap in r²SCAN+rVV10 is usually too narrow, so it needn't be nearer the real one than the gap without."], "values": {"sites": {"Sn1": {"Vzz_1e21_V_per_m2": 3.84, "asymmetry": 0.15}, "Sn2": {"Vzz_1e21_V_per_m2": -4.04, "asymmetry": 0.25}, "I1": {"Vzz_1e21_V_per_m2": -21.4, "asymmetry": 0.64, "Vzz_axis": "at 74° to its shortest bond (to Sn)", "isotope": "127I", "quadrupole_coupling_size_MHz": 356, "highest_NQR_line_MHz": 99.9}, "I2": {"Vzz_1e21_V_per_m2": -25.2, "asymmetry": 0.1, "Vzz_axis": "at 84° to its shortest bond (to Sn)", "isotope": "127I", "quadrupole_coupling_size_MHz": 419, "highest_NQR_line_MHz": 125}, "I3": {"Vzz_1e21_V_per_m2": 18.2, "asymmetry": 0.08, "Vzz_axis": "at 17° to its shortest bond (to Sn)", "isotope": "127I", "quadrupole_coupling_size_MHz": 302, "highest_NQR_line_MHz": 90.5}}}, "structure": {"cell": {"a": 14.224, "b": 4.447, "c": 10.924, "beta": 92.15}, "sites": [["Sn", "2a", 0, 0, 0], ["Sn", "4i", 0.267, 0, 0.308], ["I", "4i", 0.0787, 0, 0.7308], ["I", "4i", 0.3528, 0, 0.9224], ["I", "4i", 0.3604, 0, 0.5609]], "relaxed_in": "r²SCAN+rVV10", "starting_structure": "a calculated one from the Materials Project"}, "ground_state": {"method": "r²SCAN+rVV10", "program": "dft", "energy_above_hull_meV_per_atom": 0, "magnetic_order": "none"}, "notes_on_the_results": {"notes": ["By Löwdin's projections, I1's p orbital along the axis of Vzz holds 1.85 electrons, and the two across it 1.68 each on average; I2's p orbital along the axis of Vzz holds 1.90 electrons, and the two across it 1.69 each on average; I3's p orbital along the axis of Vzz holds 1.62 electrons, and the two across it 1.78 each on average. These counts move charge from anions to cations, so they compare only between sites with like neighbours, and to about 0.03 electron. In our tests such counts followed large changes of a gradient, but not always those of about 10%."]}, "run_times": {"this_property": ["r²SCAN+rVV10 single point with electric field gradients (9 atoms, 108 k-points): 26 s on 4 vCPUs (AMD EPYC).", "r²SCAN+rVV10 single point (9 atoms, 108 k-points): 37 s on 4 vCPUs (AMD EPYC).", "Together these used 4.2 vCPU-minutes."]}}